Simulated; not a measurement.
{"material": "Ca on CdSe(000-1)", "family": "semiconductors under one contact", "design": {"semiconductor": "CdSe", "face": "(000-1)", "contact": "Ca"}, "name": "Ca on CdSe(000-1)", "semiconductor": "CdSe", "semiconductor_face": "(000-1)", "contact": "Ca", "contact_structure": "fcc", "contact_space_group": "Fm-3m", "spin": "none, so any magnetic order is left out", "terminating_element": null, "segregated_element": null, "method": "Periodic cells of alternating semiconductor and contact, each with two interfaces and its own orientation of the contact, which takes the strain. The learned potential PET-MAD chose each cell's endings and arrangement. Our DFT code then relaxed all but the semiconductor's middle in r²SCAN (PAW, 480 eV). A barrier joins r²SCAN's Fermi level to the bulk's HSE06 band edges through the electrostatic potential in that middle, with spin–orbit coupling in the valence edge. It is the named face's, and the interface energy is the mean of that face's and the opposite one's. The interface energy is against the bulk semiconductor and the strained contact, whose strain energy is the learned potential's, at the chemical potentials given, which are in the middle of any range that is left free, and against the pure element for any added atoms. That with no reservoir has each cell at the potentials that favour it least, of those that the two crystals allow. A relaxation has settled once its forces are under 0.12 eV/Å and the next step promises under 0.03 eV, or once they are under 0.35 eV/Å and two steps have gained under 0.03 eV.", "check_against_measurements": {"summary": "The calculated electron barriers were compared with 84 published values, for cleanly laid metals and a few silicides on 16 semiconductors, and their difference between two semiconductors under one contact was 0.42 eV off (root mean square), or 0.38 eV without two partly finished cases. Diamond, SiC, GaN and ZnO were then set aside, as their barriers had been 0.6 to 1.2 eV off in separate checks of changing the contact, and on the other eleven it was 0.30 eV off, against 0.58 eV for predicting none, with barriers that were 0.16 eV too low on average, and nearly 0.4 eV on ZnS, ZnTe and CdTe. The difference between two contacts on one III–V crystal was worse than predicting none, and so was that between two nitrides or other such compounds on Si or Ge. On Ge, counting a later comparison, six of the seven contacts that were calculated under 0.35 eV measure 0.49 to 0.60. The ordered alloys, InAs, GaSb, AlSb, AlP, BP, BAs, BeTe, CdSe, the polar faces of CdS, compound contacts on any of these but Si and Ge, hole barriers, interface energies and the effect of changing the face are unchecked.", "properties": {"electron barrier": {"bar": "missed, with an error in a change of 0.42 eV, against a bar of 0.40 and 1.50 for predicting no change, once two partly finished cases are counted", "least_change_taken_as_resolved": "0.45 eV"}}, "failed": {"a barrier's change between two contacts on one III–V crystal": "an error in a change of 0.22 eV, against a bar of 0.40 and 0.17 for predicting no change", "a barrier's change between two nitrides or other such compounds on Si or Ge": "an error in a change of 0.36 eV, against a bar of 0.40 and 0.26 for predicting no change"}}, "notes": ["on this polar face the barrier is rough, as the potential's slope in the semiconductor's middle is followed in a straight line to the face", "every interface is clean and at 0 K; the search lets the outer 3 to 4 Å of each crystal mix, which for a reactive metal can take up most or all of the contact, as that may be only 11 Å thick", "the search is short and can miss the lowest arrangement, and the barriers have no image lowering or band bending", "the k-mesh is shifted to leave out the zone's centre, so states at a band's very edge aren't sampled; a negative barrier means that the Fermi level lies in the band, and its size is rough", "VASP supplied the band edges' small steps from the k-mesh to the true extrema, and the spin–orbit shift", "the search could add or remove outer atoms, so the element that meets the contact needn't be the one that usually ends this face"], "caution": "Some of these results are doubtful; see the notes after them.", "electron_barrier_eV": 0.2, "hole_barrier_eV": 1.22, "hse06_band_gap_eV": 1.41, "interface_energy_J_per_m2": -3.99, "interface_energy_with_no_reservoir_J_per_m2": -3.22, "values_are": "means over the cells", "cells_without_a_result": 0, "barrier_standard_error_eV": 0.73, "barrier_standard_error_is": "from these cells' scatter", "chemical_potentials_against_the_elements_eV": {"Cd": -0.76, "Se": -0.76, "Ca": 0.0}, "cells": [{"contact_face": "(111)", "contact_strains_percent": [-4.4, -4.4], "area_angstrom2": 49.1, "formula": "Ca19Cd21Se28", "electron_barrier_eV": 0.93, "hole_barrier_eV": 0.49, "interface_energy_J_per_m2": -4.11, "rough_electron_barrier_at_the_opposite_face_eV": -1.41, "depth_of_the_deepest_atom_whose_bonding_differs_from_the_bulks_angstrom": 4.3, "k_mesh": [4, 4, 1], "largest_force_eV_per_angstrom": 0.058, "relaxation_settled": true, "thickest_mixed_layer_angstrom": 4.2, "contact_atoms": 19, "contact_atoms_over_3.6_angstrom_from_the_semiconductors": 5, "structure_from_the_learned_potential": {"lattice_angstrom": [[6.519, 3.764, 0.0], [-6.519, 3.764, 0.0], [4.095, -0.19, 41.917]], "species": ["Se", "Se", "Ca", "Ca", "Ca", "Se", "Se", "Se", "Ca", "Cd", "Cd", "Cd", "Se", "Se", "Se", "Cd", "Cd", "Cd", "Se", "Se", "Se", "Cd", "Cd", "Cd", "Se", "Se", "Se", "Cd", "Cd", "Cd", "Se", "Se", "Se", "Cd", "Cd", "Cd", "Se", "Se", "Se", "Cd", "Cd", "Cd", "Se", "Se", "Se", "Cd", "Cd", "Cd", "Se", "Ca", "Ca", "Ca", "Se", "Se", "Se", "Se", "Ca", "Ca", "Ca", "Ca", "Ca", "Ca", "Ca", "Ca", "Ca", "Ca", "Ca", "Ca"], "cartesian_positions_angstrom": [[2.176, 1.26, -15.379], [4.348, 5.019, -15.309], [0.071, 2.561, -13.751], [-2.158, 6.198, -13.752], [-4.41, 2.557, -13.744], [2.126, 3.762, -12.145], [0.039, 7.498, -12.142], [-2.153, 3.817, -12.142], [-2.169, 1.259, -11.256], [0.164, 7.443, -9.422], [2.02, 3.686, -9.425], [-2.166, 3.944, -9.418], [2.18, 1.266, -8.457], [-2.167, 1.261, -8.529], [0.004, 5.026, -8.449], [2.173, 1.255, -5.757], [-2.173, 1.255, -5.757], [0.0, 5.018, -5.757], [-2.173, 3.764, -4.877], [0.0, 0.0, -4.877], [2.173, 3.764, -4.877], [-2.173, 3.764, -2.212], [0.0, 0.0, -2.212], [2.173, 3.764, -2.212], [2.173, 1.255, -1.332], [-2.173, 1.255, -1.332], [0.0, 5.018, -1.332], [2.173, 1.255, 1.332], [-2.173, 1.255, 1.332], [0.0, 5.018, 1.332], [-2.173, 3.764, 2.212], [0.0, 0.0, 2.212], [2.173, 3.764, 2.212], [-2.173, 3.764, 4.877], [0.0, 0.0, 4.877], [2.173, 3.764, 4.877], [2.173, 1.255, 5.757], [-2.173, 1.255, 5.757], [0.0, 5.018, 5.757], [2.16, 1.272, 8.467], [-2.184, 1.229, 8.392], [0.034, 5.026, 8.387], [-2.138, 3.751, 9.272], [6.484, 3.752, 9.312], [2.182, 3.778, 9.362], [-1.271, 3.882, 11.791], [5.665, 3.471, 11.883], [2.392, 4.152, 12.076], [-4.622, 4.766, 12.604], [1.226, 6.453, 14.351], [-2.464, 5.256, 14.374], [0.541, 2.726, 14.381], [-0.259, 4.821, 16.193], [-0.281, 0.831, 16.24], [-3.311, 3.016, 16.252], [2.836, 3.078, 16.283], [1.915, 4.988, 18.005], [-1.47, 6.628, 18.001], [-1.199, 2.85, 17.984], [-4.604, 4.812, 17.942], [-0.243, 4.838, 21.378], [2.998, 2.969, 21.354], [-3.483, 2.969, 21.353], [-0.243, 1.055, 21.353], [-2.425, 4.766, 24.592], [0.912, 2.979, 24.593], [0.8, 6.759, 24.59], [4.111, 4.836, 24.45]]}, "structure_relaxed_in_r2scan": {"lattice_angstrom": [[6.519, 3.764, 0.0], [-6.519, 3.764, 0.0], [4.122, -0.179, 41.954]], "species": ["Se", "Se", "Ca", "Ca", "Ca", "Se", "Se", "Se", "Ca", "Cd", "Cd", "Cd", "Se", "Se", "Se", "Cd", "Cd", "Cd", "Se", "Se", "Se", "Cd", "Cd", "Cd", "Se", "Se", "Se", "Cd", "Cd", "Cd", "Se", "Se", "Se", "Cd", "Cd", "Cd", "Se", "Se", "Se", "Cd", "Cd", "Cd", "Se", "Se", "Se", "Cd", "Cd", "Cd", "Se", "Ca", "Ca", "Ca", "Se", "Se", "Se", "Se", "Ca", "Ca", "Ca", "Ca", "Ca", "Ca", "Ca", "Ca", "Ca", "Ca", "Ca", "Ca"], "cartesian_positions_angstrom": [[2.199, 1.26, -15.408], [4.335, 5.024, -15.318], [0.073, 2.541, -13.765], [-2.173, 6.211, -13.76], [-4.396, 2.563, -13.761], [2.121, 3.771, -12.166], [0.038, 7.493, -12.165], [-2.139, 3.82, -12.165], [-2.168, 1.261, -11.257], [0.159, 7.445, -9.423], [2.019, 3.684, -9.426], [-2.167, 3.939, -9.421], [2.181, 1.263, -8.444], [-2.172, 1.26, -8.523], [0.0, 5.026, -8.437], [2.173, 1.255, -5.757], [-2.173, 1.255, -5.757], [0.0, 5.018, -5.757], [-2.173, 3.764, -4.877], [0.0, 0.0, -4.877], [2.173, 3.764, -4.877], [-2.173, 3.764, -2.212], [0.0, 0.0, -2.212], [2.173, 3.764, -2.212], [2.173, 1.255, -1.332], [-2.173, 1.255, -1.332], [0.0, 5.018, -1.332], [2.173, 1.255, 1.332], [-2.173, 1.255, 1.332], [0.0, 5.018, 1.332], [-2.173, 3.764, 2.212], [0.0, 0.0, 2.212], [2.173, 3.764, 2.212], [-2.173, 3.764, 4.877], [0.0, 0.0, 4.877], [2.173, 3.764, 4.877], [2.173, 1.255, 5.757], [-2.173, 1.255, 5.757], [0.0, 5.018, 5.757], [2.162, 1.278, 8.515], [-2.183, 1.231, 8.419], [0.026, 5.027, 8.418], [-2.142, 3.752, 9.266], [6.486, 3.753, 9.31], [2.18, 3.783, 9.359], [-1.302, 3.817, 11.833], [5.621, 3.47, 11.92], [2.435, 4.101, 12.117], [-4.621, 4.794, 12.575], [1.218, 6.462, 14.303], [-2.475, 5.267, 14.37], [0.528, 2.732, 14.373], [-0.261, 4.834, 16.179], [-0.273, 0.858, 16.261], [-3.343, 3.02, 16.243], [2.841, 3.052, 16.323], [1.91, 4.984, 17.965], [-1.455, 6.639, 17.979], [-1.222, 2.869, 17.937], [-4.604, 4.803, 17.959], [-0.243, 4.836, 21.354], [3.004, 2.947, 21.336], [-3.498, 2.962, 21.336], [-0.233, 1.063, 21.342], [-2.412, 4.756, 24.59], [0.937, 2.964, 24.57], [0.824, 6.769, 24.572], [4.128, 4.827, 24.414]]}}, {"contact_face": "(110)", "contact_strains_percent": [-2.4, -4.4], "area_angstrom2": 81.8, "formula": "Ca25Cd35Se44", "electron_barrier_eV": -0.54, "hole_barrier_eV": 1.95, "interface_energy_J_per_m2": -3.87, "rough_electron_barrier_at_the_opposite_face_eV": -0.62, "depth_of_the_deepest_atom_whose_bonding_differs_from_the_bulks_angstrom": 3.5, "k_mesh": [4, 4, 1], "largest_force_eV_per_angstrom": 0.069, "relaxation_settled": true, "thickest_mixed_layer_angstrom": 5.2, "contact_atoms": 25, "contact_atoms_over_3.6_angstrom_from_the_semiconductors": 0, "structure_from_the_learned_potential": {"lattice_angstrom": [[6.519, 3.764, 0.0], [-8.692, 7.528, 0.0], [5.105, -1.253, 37.858]], "species": ["Se", "Se", "Ca", "Ca", "Ca", "Ca", "Se", "Se", "Ca", "Se", "Se", "Se", "Ca", "Cd", "Cd", "Cd", "Cd", "Cd", "Se", "Se", "Se", "Se", "Se", "Cd", "Cd", "Cd", "Cd", "Cd", "Se", "Se", "Se", "Se", "Se", "Cd", "Cd", "Cd", "Cd", "Cd", "Se", "Se", "Se", "Se", "Se", "Cd", "Cd", "Cd", "Cd", "Cd", "Se", "Se", "Se", "Se", "Se", "Cd", "Cd", "Cd", "Cd", "Cd", "Se", "Se", "Se", "Se", "Se", "Cd", "Cd", "Cd", "Cd", "Cd", "Se", "Se", "Se", "Se", "Se", "Ca", "Ca", "Cd", "Cd", "Cd", "Cd", "Cd", "Se", "Se", "Ca", "Ca", "Ca", "Ca", "Ca", "Se", "Se", "Se", "Se", "Se", "Ca", "Ca", "Ca", "Ca", "Ca", "Ca", "Ca", "Ca", "Ca", "Ca", "Ca", "Ca"], "cartesian_positions_angstrom": [[-1.86, 6.882, -14.876], [3.283, 5.566, -14.519], [-3.966, 5.089, -13.546], [3.96, 2.773, -13.368], [-7.173, 7.902, -13.581], [0.384, 5.396, -13.34], [1.37, 2.987, -12.174], [-4.735, 7.61, -12.251], [-1.429, 2.192, -11.741], [0.8, 7.641, -11.763], [-2.554, 10.806, -11.765], [-1.926, 4.915, -11.643], [-1.968, 7.914, -11.856], [2.105, 3.659, -9.619], [-4.603, 7.562, -9.555], [-8.754, 7.402, -9.067], [0.184, 7.42, -9.188], [-2.232, 4.134, -9.075], [2.072, 1.276, -8.446], [-4.442, 5.223, -8.343], [-2.227, 8.567, -8.588], [4.227, 5.156, -8.79], [0.146, 4.954, -8.373], [2.173, 1.255, -5.757], [-4.346, 5.018, -5.757], [-2.173, 8.782, -5.757], [4.346, 5.018, -5.757], [0.0, 5.018, -5.757], [-4.346, 7.528, -4.877], [-2.173, 3.764, -4.877], [0.0, 7.528, -4.877], [0.0, 0.0, -4.877], [2.173, 3.764, -4.877], [-4.346, 7.528, -2.212], [-2.173, 3.764, -2.212], [0.0, 7.528, -2.212], [0.0, 0.0, -2.212], [2.173, 3.764, -2.212], [2.173, 1.255, -1.332], [-4.346, 5.018, -1.332], [-2.173, 8.782, -1.332], [4.346, 5.018, -1.332], [0.0, 5.018, -1.332], [2.173, 1.255, 1.332], [-4.346, 5.018, 1.332], [-2.173, 8.782, 1.332], [4.346, 5.018, 1.332], [0.0, 5.018, 1.332], [-4.346, 7.528, 2.212], [-2.173, 3.764, 2.212], [0.0, 7.528, 2.212], [0.0, 0.0, 2.212], [2.173, 3.764, 2.212], [-4.346, 7.528, 4.877], [-2.173, 3.764, 4.877], [0.0, 7.528, 4.877], [0.0, 0.0, 4.877], [2.173, 3.764, 4.877], [2.173, 1.255, 5.757], [-4.346, 5.018, 5.757], [-2.173, 8.782, 5.757], [4.346, 5.018, 5.757], [0.0, 5.018, 5.757], [2.16, 1.239, 8.406], [-4.33, 5.106, 8.324], [-2.211, 8.916, 8.384], [4.453, 4.914, 8.379], [0.093, 4.983, 8.324], [-4.296, 7.498, 9.47], [0.046, 0.021, 9.529], [-2.162, 3.791, 9.36], [0.031, 7.518, 9.363], [2.185, 3.813, 9.453], [-1.937, 6.22, 11.079], [2.262, 6.489, 11.073], [5.108, 5.018, 12.248], [1.17, 2.52, 11.954], [-4.584, 9.797, 12.396], [-1.72, 9.373, 12.276], [-5.841, 7.167, 12.018], [-3.733, 5.104, 12.959], [0.371, 5.452, 12.893], [-1.537, 4.041, 14.489], [-3.558, 7.631, 14.612], [2.639, 4.253, 14.437], [-7.9, 7.937, 14.415], [0.523, 7.902, 14.445], [2.625, 6.612, 16.173], [-5.918, 6.647, 16.166], [-3.731, 10.517, 15.928], [0.681, 2.694, 16.17], [-1.4, 6.538, 16.295], [-5.523, 9.119, 17.773], [0.859, 4.914, 17.962], [-1.709, 10.308, 18.016], [-1.732, 1.915, 17.753], [3.801, 3.886, 20.787], [-4.883, 4.765, 18.232], [0.729, 1.836, 20.818], [-1.96, 6.853, 19.035], [-2.253, 4.026, 21.321], [-4.817, 7.266, 21.299], [0.788, 6.432, 21.53], [-1.633, 9.468, 21.571]]}, "structure_relaxed_in_r2scan": {"lattice_angstrom": [[6.519, 3.764, 0.0], [-8.692, 7.528, 0.0], [5.119, -1.287, 37.891]], "species": ["Se", "Se", "Ca", "Ca", "Ca", "Ca", "Se", "Se", "Ca", "Se", "Se", "Se", "Ca", "Cd", "Cd", "Cd", "Cd", "Cd", "Se", "Se", "Se", "Se", "Se", "Cd", "Cd", "Cd", "Cd", "Cd", "Se", "Se", "Se", "Se", "Se", "Cd", "Cd", "Cd", "Cd", "Cd", "Se", "Se", "Se", "Se", "Se", "Cd", "Cd", "Cd", "Cd", "Cd", "Se", "Se", "Se", "Se", "Se", "Cd", "Cd", "Cd", "Cd", "Cd", "Se", "Se", "Se", "Se", "Se", "Cd", "Cd", "Cd", "Cd", "Cd", "Se", "Se", "Se", "Se", "Se", "Ca", "Ca", "Cd", "Cd", "Cd", "Cd", "Cd", "Se", "Se", "Ca", "Ca", "Ca", "Ca", "Ca", "Se", "Se", "Se", "Se", "Se", "Ca", "Ca", "Ca", "Ca", "Ca", "Ca", "Ca", "Ca", "Ca", "Ca", "Ca", "Ca"], "cartesian_positions_angstrom": [[-1.896, 6.86, -14.848], [3.314, 5.584, -14.504], [-4.01, 5.083, -13.514], [3.971, 2.781, -13.351], [-7.161, 7.905, -13.616], [0.383, 5.363, -13.424], [1.384, 2.994, -12.163], [-4.753, 7.606, -12.209], [-1.413, 2.189, -11.808], [0.793, 7.565, -11.751], [-2.518, 10.799, -11.766], [-1.926, 4.901, -11.654], [-1.962, 7.892, -11.954], [2.09, 3.678, -9.628], [-4.589, 7.585, -9.536], [-8.748, 7.411, -9.101], [0.16, 7.442, -9.202], [-2.236, 4.098, -9.115], [2.068, 1.287, -8.417], [-4.43, 5.215, -8.336], [-2.226, 8.589, -8.537], [4.234, 5.143, -8.757], [0.122, 4.967, -8.358], [2.173, 1.255, -5.757], [-4.346, 5.018, -5.757], [-2.173, 8.782, -5.757], [4.346, 5.018, -5.757], [0.0, 5.018, -5.757], [-4.346, 7.528, -4.877], [-2.173, 3.764, -4.877], [0.0, 7.528, -4.877], [0.0, 0.0, -4.877], [2.173, 3.764, -4.877], [-4.346, 7.528, -2.212], [-2.173, 3.764, -2.212], [0.0, 7.528, -2.212], [0.0, 0.0, -2.212], [2.173, 3.764, -2.212], [2.173, 1.255, -1.332], [-4.346, 5.018, -1.332], [-2.173, 8.782, -1.332], [4.346, 5.018, -1.332], [0.0, 5.018, -1.332], [2.173, 1.255, 1.332], [-4.346, 5.018, 1.332], [-2.173, 8.782, 1.332], [4.346, 5.018, 1.332], [0.0, 5.018, 1.332], [-4.346, 7.528, 2.212], [-2.173, 3.764, 2.212], [0.0, 7.528, 2.212], [0.0, 0.0, 2.212], [2.173, 3.764, 2.212], [-4.346, 7.528, 4.877], [-2.173, 3.764, 4.877], [0.0, 7.528, 4.877], [0.0, 0.0, 4.877], [2.173, 3.764, 4.877], [2.173, 1.255, 5.757], [-4.346, 5.018, 5.757], [-2.173, 8.782, 5.757], [4.346, 5.018, 5.757], [0.0, 5.018, 5.757], [2.186, 1.255, 8.425], [-4.31, 5.132, 8.355], [-2.187, 8.908, 8.404], [4.452, 4.933, 8.406], [0.123, 4.99, 8.358], [-4.278, 7.529, 9.506], [0.064, 0.031, 9.476], [-2.151, 3.82, 9.347], [0.063, 7.517, 9.355], [2.21, 3.809, 9.497], [-1.901, 6.271, 11.111], [2.323, 6.518, 11.116], [5.111, 4.867, 12.281], [1.127, 2.397, 11.956], [-4.616, 9.757, 12.373], [-1.837, 9.485, 12.299], [-5.917, 7.169, 12.051], [-3.763, 5.137, 12.937], [0.379, 5.425, 12.862], [-1.573, 4.062, 14.473], [-3.56, 7.611, 14.641], [2.617, 4.26, 14.421], [-7.946, 7.916, 14.47], [0.501, 7.872, 14.437], [2.622, 6.616, 16.147], [-5.937, 6.64, 16.182], [-3.764, 10.545, 15.966], [0.657, 2.714, 16.145], [-1.4, 6.496, 16.276], [-5.582, 9.137, 17.781], [0.868, 4.928, 17.945], [-1.755, 10.281, 18.04], [-1.753, 1.961, 17.765], [3.85, 3.842, 20.854], [-4.894, 4.752, 18.257], [0.717, 1.864, 20.938], [-1.965, 6.811, 19.02], [-2.276, 3.984, 21.397], [-4.788, 7.287, 21.362], [0.818, 6.387, 21.573], [-1.582, 9.471, 21.592]]}}], "notes_on_the_results": {"notes": ["in cells 1 and 2 the two interfaces together are rich in the semiconductor's anions, as the search could choose among a face's endings and add atoms; a real contact with fewer to draw on could have another barrier", "in cell 2 none of the contact's atoms is clear of the semiconductor's, so the Fermi level is the reacted layer's, which needn't be a metal", "at electron barriers under 0.16 eV the Fermi level is inside r²SCAN's own conduction band, whose electrons may hold the barrier up", "in all of its cells the two crystals have mixed, so the interface isn't abrupt: the barrier there is that of the mixed layer found, and not of the contact's own crystal and face, and the interface energy includes the heat of that reaction, as far as this thin cell and short search let it go", "the search could add or remove atoms at the chemical potentials given, as if from a reservoir, and the interface energy includes what that gained; had the two crystals been their only source, with pure elements left over, the same cells would give −3.22 J/m², or less if those elements reacted in turn", "in cell 2 the thin contact has sheared, changed its structure or lost its order, as most atoms in its middle have left its crystal's sites, and the interface energy includes what that gained", "the calculated gap is 0.2 to 0.4 eV narrower than the measured one"]}, "run_times": ["structure search with the learned potential PET-MAD, 2 runs (68 to 104 atoms): 369 to 370 s each on 16 vCPUs (AMD EPYC, Intel Xeon).", "r²SCAN relaxation in our DFT code, 2 runs (68 to 104 atoms): 62 to 162 s each on 16 vCPUs (AMD EPYC).", "r²SCAN single point in our DFT code (68 atoms): 204 s on 16 vCPUs (AMD EPYC).", "r²SCAN single point in our DFT code (104 atoms): 215 s on 16 vCPUs (AMD EPYC)."]}